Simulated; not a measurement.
{"formula": "La2MgRuO6", "space_group": "R-3", "property": "shifts of the vibrations at Γ with pressure", "method": {"name": "harmonic modes at Γ, from force constants by displacements in r²SCAN, in cells with 2% less and more volume, with the shape and atoms relaxed, in the same magnetic order", "program": "The DFT code, with our own scripts for the modes and their slopes", "known_error": "We haven't tested a magnet's slopes against measurement, but in 14 insulators without moments, half of 62 measured slopes, all under 10 cm⁻¹ per GPa, were met within 0.4."}, "notes": ["A Grüneisen parameter is −d ln ν/d ln V, and a slope is that times the frequency over the bulk modulus, both at zero pressure and 0 K.", "In our tests, two codes' Grüneisen parameters differed by up to 0.15 for lines above 170 cm⁻¹, and mostly by up to 0.4 for those from 90 to 150, and none under 90 was compared. For a line near 90 cm⁻¹ that pressure softens fast, they were −5.9 and −4.4.", "Polar modes are taken at their transverse frequencies.", "The remaining notes are on the crystal's structure and ground state.", "r²SCAN can choose the wrong magnetic order, or give one to a crystal that really has none."], "caution": "The crystal's structure or ground state is in some doubt; see the notes after the results.", "values": {"highest_mode_slope_cm-1_per_GPa": 6.2, "highest_mode_gruneisen_parameter": 1.45, "least_gruneisen_parameter_of_modes_from_50_cm-1": 0.34, "modes": [{"frequency_cm-1": 70, "symmetry": "Eg", "allowed_in": "Raman", "gruneisen_parameter": 5.4, "slope_cm-1_per_GPa": 2.3, "kinetic_energy_and_motion": "O 70%, La 30%"}, {"frequency_cm-1": 105, "symmetry": "Au", "allowed_in": "infrared", "gruneisen_parameter": 6.0, "slope_cm-1_per_GPa": 3.8, "kinetic_energy_and_motion": "La 43%, O 32%, Ru 23%"}, {"frequency_cm-1": 106, "symmetry": "Ag", "allowed_in": "Raman", "gruneisen_parameter": 4.3, "slope_cm-1_per_GPa": 2.7, "kinetic_energy_and_motion": "La 98%"}, {"frequency_cm-1": 153, "symmetry": "Eu", "allowed_in": "infrared", "gruneisen_parameter": 2.2, "slope_cm-1_per_GPa": 2.0, "kinetic_energy_and_motion": "La 38%, O 31%, Ru 28%"}, {"frequency_cm-1": 170, "symmetry": "Eg", "allowed_in": "Raman", "gruneisen_parameter": 0.79, "slope_cm-1_per_GPa": 0.8, "kinetic_energy_and_motion": "La 70%, O 30%"}, {"frequency_cm-1": 267, "symmetry": "Eu", "allowed_in": "infrared", "gruneisen_parameter": 1.06, "slope_cm-1_per_GPa": 1.7, "kinetic_energy_and_motion": "O 88%"}, {"frequency_cm-1": 301, "symmetry": "Au", "allowed_in": "infrared", "gruneisen_parameter": 0.47, "slope_cm-1_per_GPa": 0.9, "kinetic_energy_and_motion": "O 62%, Ru 35%"}, {"frequency_cm-1": 304, "symmetry": "Ag", "allowed_in": "Raman", "gruneisen_parameter": 0.34, "slope_cm-1_per_GPa": 0.6, "kinetic_energy_and_motion": "O 100%"}, {"frequency_cm-1": 335, "symmetry": "Ag", "allowed_in": "Raman", "gruneisen_parameter": 0.76, "slope_cm-1_per_GPa": 1.5, "kinetic_energy_and_motion": "O 98%"}, {"frequency_cm-1": 361, "symmetry": "Eu", "allowed_in": "infrared", "gruneisen_parameter": 1.35, "slope_cm-1_per_GPa": 2.9, "kinetic_energy_and_motion": "Mg 47%, O 36%, Ru 17%"}, {"frequency_cm-1": 374, "symmetry": "Au", "allowed_in": "infrared", "gruneisen_parameter": 1.84, "slope_cm-1_per_GPa": 4.1, "kinetic_energy_and_motion": "Mg 88%; stretches Mg–O"}, {"frequency_cm-1": 387, "symmetry": "Eu", "allowed_in": "infrared", "gruneisen_parameter": 1.58, "slope_cm-1_per_GPa": 3.7, "kinetic_energy_and_motion": "Mg 42%, O 35%, Ru 23%"}, {"frequency_cm-1": 407, "symmetry": "Eg", "allowed_in": "Raman", "gruneisen_parameter": 0.92, "slope_cm-1_per_GPa": 2.2, "kinetic_energy_and_motion": "O 100%"}, {"frequency_cm-1": 415, "symmetry": "Au", "allowed_in": "infrared", "gruneisen_parameter": 0.75, "slope_cm-1_per_GPa": 1.9, "kinetic_energy_and_motion": "O 97%"}, {"frequency_cm-1": 495, "symmetry": "Eg", "allowed_in": "Raman", "gruneisen_parameter": 2.89, "slope_cm-1_per_GPa": 8.6, "kinetic_energy_and_motion": "O 100%; stretches Ru–O and Mg–O"}, {"frequency_cm-1": 561, "symmetry": "Au", "allowed_in": "infrared", "gruneisen_parameter": 2.22, "slope_cm-1_per_GPa": 7.5, "kinetic_energy_and_motion": "O 87%; stretches Ru–O and Mg–O"}, {"frequency_cm-1": 594, "symmetry": "Eu", "allowed_in": "infrared", "gruneisen_parameter": 2.0, "slope_cm-1_per_GPa": 7.2, "kinetic_energy_and_motion": "O 91%; stretches Ru–O and Mg–O"}, {"frequency_cm-1": 711, "symmetry": "Ag", "allowed_in": "Raman", "gruneisen_parameter": 1.45, "slope_cm-1_per_GPa": 6.2, "kinetic_energy_and_motion": "O 100%; stretches Ru–O and Mg–O"}], "bulk_modulus_GPa": 166, "percent_change_of_axes_for_1_percent_of_volume": {"a": 0.3, "c": 0.4}}, "structure": {"cell": {"a": 5.667, "c": 13.215}, "sites": [["La", "6c", 0, 0, 0.2521], ["Mg", "3a", 0, 0, 0], ["Ru", "3b", 0, 0, 0.5], ["O", "18f", 0.0034, 0.4265, 0.2484]], "relaxed_in": "r²SCAN", "starting_structure": "a calculated one, made by putting other elements into a structure from the Materials Project or the Crystallography Open Database and relaxing it with the learned potential PET-OMat"}, "ground_state": {"method": "r²SCAN", "program": "dft", "energy_above_hull_meV_per_atom": 7, "magnetic_order": "ferromagnetic"}, "notes_on_the_results": {"notes": ["A separate calculation of its harmonic spectrum, by frozen waves, found no imaginary mode at its own wavevectors.", "The remaining notes are on the crystal's structure and ground state.", "The crystal lies 7 meV per atom above another structure of this formula, one from our own calculations in space group P2_1/c.", "Without a U, the gap in r²SCAN of a compound with moments on an open d shell can be several times too narrow.", "The ground state leaves out spin–orbit coupling, which is strong on Ru, and can change or remove the moments, and with them the order and any gap."]}, "run_times": {"this_property": ["r²SCAN relaxation in a fixed cell, 5 runs (10 atoms, 7×7×7 k-mesh, spin-polarised): from 8 s (1 step) to 17 s (4 steps) on 16 vCPUs (AMD EPYC), summing to 54 s.", "r²SCAN finite-difference Γ-point phonons with their ground state, 3 runs (10 atoms, 7×7×7 k-mesh, spin-polarised): 2.6 to 4.2 min each on 16 vCPUs, summing to 11 min.", "Together these used 3.1 vCPU-hours."]}}